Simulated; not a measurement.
{"formula": "V2FeRuAs2", "space_group": "Pm", "property": "relaxed structure and formation energy", "method": {"name": "r²SCAN", "program": "dft", "known_error": "On compounds other than oxides and halides in our tests, it missed measured formation enthalpies by 0.06 eV per atom and volumes by 1.6% on average. Its competing phases and elements may have used any of our builds. Put on one zero, their energies agreed within 0.13 meV per atom in nine of ten, but about one magnetic run in fifty ended in another state."}, "notes": ["A learned potential took the relaxation's first steps, and DFT finished it. No distortion of lower symmetry was looked for, except any that an order of spins or orbitals brings, so the crystal may be unstable against one.", "The hull is built from a list of measured and predicted phases of these elements, in the same method. Most of those were relaxed by a learned potential and then loosely by DFT, which in a few left the potential's cell as it was.", "In our tests the cohesive energies of 22 transition metals missed by 0.4 eV per atom on average, and a compound carries its elements' errors in proportion.", "A label such as V1 counts that element's sites, in the structure's order.", "Our list of phases has no other structure of this formula, so none was compared.", "r²SCAN puts the magnetic metals Cr, Fe and Co too low in energy beside many of their compounds, so one that has been made can seem unstable, most of all where that element is among its competing phases. In our tests, the formation energies of CoSb, Co₂P, Zr₂Co, HfCo₂, FeGe, FeSi and Cr₃Si lay about 0.1 to 0.2 eV per atom above measured ones, but those of Pt's alloys with Cr or Fe (CrPt₃, FePt, FePt₃ and Fe₃Pt) lay about as far below."], "caution": "Some of these results are doubtful; see the notes after them.", "values": {"formation_energy_eV_per_atom": -0.408, "energy_above_hull_meV_per_atom": 47, "cohesive_energy_eV_per_atom": 4.75, "band_gap_eV": 0.4, "gap_is_direct": true, "least_direct_gap_eV": 0.4, "density_g_per_cm3": 7.68, "volume_Å3_per_atom": 14.72, "magnetic_order": "none", "dimensions_of_bonding": 3, "is_polar": true, "nearest_neighbours_Å": {"V–Fe": 2.33, "Fe–As": 2.35, "V–Ru": 2.44}, "neighbours": {"V1, V4 and V6": "2 Fe at 2.33 to 2.41 Å, 2 Ru at 2.46 to 2.48 Å and 6 As at 2.66 to 3.00 Å", "V2": "1 Fe at 2.39 Å, 3 Ru (2 at 2.45 and 1 at 2.47 Å) and 6 As at 2.72 to 2.95 Å", "V3 and V8": "3 Fe at 2.40 to 2.43 Å, 1 Ru at 2.51 to 2.54 Å and 6 As at 2.72 to 2.80 Å", "V5": "3 Fe (1 at 2.34 and 2 at 2.39 Å), 1 Ru at 2.48 Å and 6 As at 2.69 to 2.87 Å", "V7": "4 Ru (3 at 2.44 and 1 at 2.47 Å) and 6 As at 2.84 to 2.93 Å", "Fe1, Fe2, Fe3 and Fe4": "4 V at 2.33 to 2.43 Å and 4 As at 2.35 to 2.41 Å [FeAs₄ tetrahedron]", "Ru1, Ru2, Ru3 and Ru4": "4 V at 2.44 to 2.54 Å and 4 As at 2.47 to 2.50 Å [RuAs₄ tetrahedron, angles 106 to 113°]", "As1": "4 Fe (1 at 2.37, 2 at 2.40 and 1 at 2.41 Å) and 6 V (1 at 2.73 and 5 at 2.75 Å)", "As2, As5 and As8": "2 Fe at 2.38 to 2.39 Å, 2 Ru at 2.48 to 2.50 Å and 6 V at 2.66 to 3.00 Å", "As3, As4 and As6": "1 Fe at 2.35 to 2.37 Å, 3 Ru at 2.47 to 2.50 Å and 6 V at 2.72 to 2.97 Å", "As7": "3 Fe at 2.40 Å, 1 Ru at 2.47 Å and 6 V at 2.72 to 2.87 Å"}, "shortest_distances_of_other_pairs_Å": {"V–V": 3.83, "Fe–Fe": 3.87, "Fe–Ru": 3.9, "Ru–Ru": 3.93}, "lowest_mixture_of_other_formulas": [{"formula": "VAs", "space_group": "Cmcm", "share_of_atoms": 0.533, "formation_energy_eV_per_atom": -0.658, "structure_is_from": "the Materials Project"}, {"formula": "VFeRu2", "space_group": "Fm-3m", "share_of_atoms": 0.267, "formation_energy_eV_per_atom": -0.219, "structure_is_from": "the Materials Project"}, {"formula": "RuAs2", "space_group": "Pnnm", "share_of_atoms": 0.1, "formation_energy_eV_per_atom": -0.451, "structure_is_from": "the Materials Project"}, {"formula": "Fe", "share_of_atoms": 0.1}], "energy_above_that_mixture_meV_per_atom": 47}, "structure": {"cell": {"a": 6.881, "b": 3.948, "c": 13.185, "beta": 99.61}, "sites": [["V", "1a", 0, 0, 0], ["V", "1a", 0.2405, 0, 0.7501], ["V", "1a", 0.488, 0, 0.486], ["V", "1a", 0.7533, 0, 0.2479], ["V", "1b", 0.236, 0.5, 0.2465], ["V", "1b", 0.4799, 0.5, 0.9936], ["V", "1b", 0.7394, 0.5, 0.7453], ["V", "1b", 0.9894, 0.5, 0.4861], ["Fe", "1a", 0.0566, 0, 0.1856], ["Fe", "1a", 0.2993, 0, 0.9336], ["Fe", "1a", 0.8053, 0, 0.4275], ["Fe", "1b", 0.3013, 0.5, 0.4261], ["Ru", "1a", 0.5505, 0, 0.679], ["Ru", "1b", 0.0521, 0.5, 0.6812], ["Ru", "1b", 0.555, 0.5, 0.1828], ["Ru", "1b", 0.8035, 0.5, 0.9349], ["As", "1a", 0.1177, 0, 0.3682], ["As", "1a", 0.355, 0, 0.1173], ["As", "1a", 0.6023, 0, 0.8711], ["As", "1a", 0.8616, 0, 0.608], ["As", "1b", 0.1242, 0.5, 0.8733], ["As", "1b", 0.3595, 0.5, 0.6072], ["As", "1b", 0.6186, 0.5, 0.373], ["As", "1b", 0.8805, 0.5, 0.1256]], "relaxed_in": "r²SCAN", "before_relaxation": {"source": "a calculated one from the Open Quantum Materials Database", "space_group": "Pm", "cell": {"a": 6.915, "b": 3.967, "c": 13.249, "beta": 99.6}, "sites": [["V", "1a", 0, 0, 0], ["V", "1a", 0.2411, 0, 0.7502], ["V", "1a", 0.4865, 0, 0.4858], ["V", "1a", 0.7516, 0, 0.2481], ["V", "1b", 0.2338, 0.5, 0.2465], ["V", "1b", 0.4799, 0.5, 0.9937], ["V", "1b", 0.7397, 0.5, 0.7451], ["V", "1b", 0.9879, 0.5, 0.4859], ["Fe", "1a", 0.0548, 0, 0.1856], ["Fe", "1a", 0.2997, 0, 0.9335], ["Fe", "1a", 0.8033, 0, 0.4273], ["Fe", "1b", 0.2993, 0.5, 0.4259], ["Ru", "1a", 0.5506, 0, 0.679], ["Ru", "1b", 0.0522, 0.5, 0.6813], ["Ru", "1b", 0.5533, 0.5, 0.1828], ["Ru", "1b", 0.8039, 0.5, 0.9348], ["As", "1a", 0.1159, 0, 0.3683], ["As", "1a", 0.3535, 0, 0.1173], ["As", "1a", 0.6028, 0, 0.871], ["As", "1a", 0.8615, 0, 0.6078], ["As", "1b", 0.1247, 0.5, 0.8731], ["As", "1b", 0.3592, 0.5, 0.6069], ["As", "1b", 0.6165, 0.5, 0.373], ["As", "1b", 0.8788, 0.5, 0.1255]]}}, "notes_on_the_results": {"notes": ["With a gap as narrow as this crystal's, r²SCAN can put the wrong valley lowest, as it does in Ge.", "Through its 6 As, each V shares faces with 0 to 3 Fe and 1 to 4 Ru, edges with 12 V, and corners with 6 V (V–As–V 175 to 180°), 4 to 10 Fe and 2 to 8 Ru. Through its 4 As, each Fe shares faces with 4 V, and corners with 12 V, 3 to 8 Fe (Fe–As–Fe 108 to 112°) and 4 to 9 Ru. Through its 4 As, each Ru shares faces with 4 V, and corners with 12 V, 4 to 9 Fe and 3 to 8 Ru (Ru–As–Ru 105 to 109°).", "The formation energy is relative to bcc V, ferromagnetic bcc Fe, hcp Ru and black As (not its usual form).", "No lower state came from starting with parallel or opposed spins.", "The band gap is direct, at Γ.", "In r²SCAN, a gap as narrow as this crystal's is often half the real one, or less."]}, "run_times": {"relaxation_and_ground_state": ["The learned potential PET-OMat, first guess at the structure, which DFT may not use (24 atoms): 18 s on 4 vCPUs (AMD EPYC).", "r²SCAN single point, 9 runs (24 atoms): from 30 s (120 k-points) to 90 s (120 k-points, spin-polarised, light settings) on 16 vCPUs (AMD EPYC), summing to 9.0 min.", "r²SCAN single point (24 atoms, 60 k-points, light settings): 42 s on 4 vCPUs (AMD EPYC).", "r²SCAN relaxation, 5 runs (24 atoms): from 33 s (60 k-points, 6 steps) to 4.9 min (96 k-points, spin-polarised, 8 steps) on 16 vCPUs (AMD EPYC), summing to 17 min.", "r²SCAN single point, with its SCF unconverged (24 atoms, 120 k-points, spin-polarised, light settings): 8.0 min on 16 vCPUs (AMD EPYC).", "r²SCAN single point (24 atoms, 120 k-points, spin-polarised, light settings): 4.3 min on 32 vCPUs (AMD EPYC).", "r²SCAN single point with band energies, 3 runs (24 atoms, 70 k-points): from 24 s (bands at 10 k-points) to 52 s (bands at 131 k-points) on 16 vCPUs (AMD EPYC), summing to 1.8 min.", "Together these used 12 vCPU-hours."]}}